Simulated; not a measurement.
{"formula": "Sc3Ir5Si2", "space_group": "P4/mbm", "property": "electric field gradients and quadrupole couplings", "method": {"name": "r²SCAN", "program": "dft", "known_error": "These runs use's own PAW data, which differ from the ground state's."}, "notes": ["The gradients are for atoms at rest. Vzz is the tensor's principal value of largest size. A coupling is the size of eQVzz/h, for the isotope's tabulated quadrupole moment Q (Stone, IAEA, INDC(NDS)-0833, 2021). A site's number counts its element's sites in the structure's order.", "Spin–orbit coupling is left out, which can move the gradients at and beside Ir. In our tests it moved some heavy elements' by next to nothing, and Bi's in Bi₂Se₃ by over half."], "caution": "Some of these results are doubtful; see the notes after them.", "structure": {"cell": {"a": 9.511, "c": 3.467}, "sites": [["Sc", "2a", 0, 0, 0], ["Sc", "4g", 0.173, 0.673, 0], ["Ir", "2c", 0, 0.5, 0.5], ["Ir", "8j", 0.0706, 0.2128, 0.5], ["Si", "4g", 0.3739, 0.8739, 0]], "relaxed_in": "r²SCAN", "starting_structure": "a calculated one from the Alexandria database"}, "values": {"sites": {"Sc1": {"Vzz_1e21_V_per_m2": -1.09, "asymmetry": 0.0, "isotope": "45Sc", "quadrupole_coupling_size_MHz": 5.79, "highest_NQR_line_MHz": 1.24}, "Sc2": {"Vzz_1e21_V_per_m2": -1.26, "asymmetry": 0.96, "isotope": "45Sc", "quadrupole_coupling_size_MHz": 6.69, "highest_NQR_line_MHz": 1.29}, "Ir1": {"Vzz_1e21_V_per_m2": 21.5, "asymmetry": 0.33, "Vzz_axis": "along c", "isotope": "191Ir", "quadrupole_coupling_size_MHz": 424, "highest_NQR_line_MHz": 216}, "Ir2": {"Vzz_1e21_V_per_m2": 23.6, "asymmetry": 0.54, "Vzz_axis": "along c", "isotope": "191Ir", "quadrupole_coupling_size_MHz": 465, "highest_NQR_line_MHz": 244}, "Si": {"Vzz_1e21_V_per_m2": -1.51, "asymmetry": 0.44}}}, "ground_state": {"method": "r²SCAN", "program": "dft", "energy_above_hull_meV_per_atom": 19, "magnetic_order": "none"}, "notes_on_the_results": {"notes": ["By Löwdin's projections in the DFT code, Ir1's d orbitals hold 8.12 electrons, and dxy + dx²−y² − (dxz + dyz)/2 − dz² is −0.05, with z along the axis of Vzz; Ir2's d orbitals hold 8.11 electrons, and dxy + dx²−y² − (dxz + dyz)/2 − dz² is −0.04, with z along the axis of Vzz. These counts move charge from anions to cations, so they compare only between sites with like neighbours, and to about 0.03 electron. A positive imbalance makes Vzz more positive, but uneven p orbitals, which aren't counted, often outweigh it.", "The gradient at Ir1 and Ir2 is less sure than the known error says.", "At Sc1, Sc2 and Si, a coarser mesh of k-points may change the gradient by up to a quarter, or by 0.04 × 10²¹ V/m² where it is small.", "Where the asymmetry is near 1, Vzz's sign and axis say little."]}, "run_times": {"this_property": ["r²SCAN single point with electric field gradients (20 atoms, 576 k-points): 1.8 min on 4 vCPUs (Intel Xeon).", "r²SCAN single point with electric field gradients on a coarser k-mesh as a check (20 atoms, 288 k-points): 94 s on 4 vCPUs (Intel Xeon).", "r²SCAN single point (20 atoms, 288 k-points): 18 s on 16 vCPUs (Intel Xeon).", "Together these used 18 vCPU-minutes."]}}